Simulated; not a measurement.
{"material": "amorphous Al₅₉P₂₃Si₁₈ oxide", "family": "silicate glasses and oxynitrides", "design": {"base": "Al", "second": "Si", "second_percent": 18, "third": "P", "third_percent": 23, "fourth": null, "fourth_percent": 0, "nitrogen": 0}, "nominal_atomic_percent": {"Al": 20.92, "O": 64.54, "P": 8.16, "Si": 6.38}, "method": "One cell of this glass, which learned potentials quenched from the melt and DFT then relaxed. One cell's values scatter about the glass's. Springs kept the hot anions from pairing. So fast a quench leaves more disorder than a real glass has, and the composition may really crystallise or unmix. VASP then calculated the cells in r²SCAN+rVV10 at one k-point, without spin. A learned potential proposes how the ions follow a strain or a field, and directions in which it slides are pinned. That can leave one cell's modulus a fifth too high. The moduli are Voigt's averages, an upper bound. Neighbours are counted within 1.32 times the cation's usual distance to its three nearest anions, and their means are over the cations. The mean bond length averages each kind of bond's median. The formation energy is from the elements' crystals and molecules, with no correction. The electrons' responses are plain r²SCAN's. The spectrum is of independent electrons on a finer mesh, with the empty bands raised by HSE06's shift. Tauc's line is fitted where α is 30,000 to 200,000 per cm, and no gap is given where it ends well below the cells' lowest transitions. The index is at 633 nm, from ε∞ in a finite field, with that spectrum's dispersion.", "check_against_measurements": {"summary": "Against measurements on dense films and bulk glasses of oxides and oxynitrides, this method's mean error, and its root-mean-square error in a change, were: density 1% low and 5% (45 cases); Young's modulus 18% low and 21% (29 cases); index 1% high and 3% (34 cases); dielectric constant κ 3% low and 37% (76 cases); Tauc gap 13% low and 23% (31 cases, and 1 with no value). Over amorphous materials of all sorts, they were 1% high and 2% for 50 bond lengths, and 1% high and 13% for 53 coordination numbers. No formation energy or thermal conductivity was compared.", "properties": {"density": {"bar": "met", "least_change_taken_as_resolved": "12%"}, "Young's modulus": {"bar": "missed, with an error in a change of 21% (23% among films), against a bar of 11% and 64% for predicting no change", "least_change_taken_as_resolved": "26%"}, "refractive index": {"bar": "missed, with an error in a change of 4.1% among films, against a bar of 3.5% and 19% for predicting no change", "least_change_taken_as_resolved": "7%"}, "dielectric constant κ": {"bar": "missed, with an error in a change of 37% (45% among films), against a bar of 15% and 90% for predicting no change", "least_change_taken_as_resolved": "45%"}, "Tauc gap": {"bar": "missed, with an error in a change of 23%, against a bar of 9% and 39% for predicting no change", "least_change_taken_as_resolved": "26%"}, "mean bond length": {"bar": "missed, with an error in a change of 2.7% among films, against a bar of 2% and 22% for predicting no change", "least_change_taken_as_resolved": "4%"}, "mean coordination number": {"bar": "missed, with an error in a change of 13% (15% among films), against a bar of 10% and 69% for predicting no change", "least_change_taken_as_resolved": "17%"}}}, "atoms_in_the_cell": {"Al": 20, "O": 62, "P": 8, "Si": 6}, "density_g_per_cm3": 2.757, "youngs_modulus_gpa": 103.275, "mean_coordination": 4.324, "mean_bond_length_angstrom": 1.71, "formation_energy_ev_per_atom": -2.945, "bulk_modulus_gpa": 81.611, "shear_modulus_gpa": 40.057, "failures": [], "structure_from_the_learned_potential": {"cubic_cell_side_angstrom": 10.534, "positions_angstrom": {"Al": [[2.197, 6.305, 2.019], [1.732, 8.306, 4.697], [7.421, 10.06, 4.189], [10.218, 7.372, 8.044], [3.446, 1.728, 2.206], [0.831, 8.441, 0.209], [5.934, 4.653, 8.106], [0.902, 9.658, 7.375], [5.453, 1.831, 3.792], [6.43, 8.226, 2.126], [2.474, 5.808, 5.189], [8.298, 9.696, 8.727], [5.433, 5.245, 2.074], [0.641, 1.55, 2.183], [6.419, 1.547, 6.509], [3.964, 7.496, 0.396], [1.456, 1.038, 5.13], [8.028, 4.954, 3.821], [0.342, 5.485, 9.931], [3.134, 7.936, 7.558]], "O": [[6.045, 4.0, 1.023], [0.721, 3.182, 7.605], [5.576, 2.907, 5.338], [4.743, 1.823, 0.752], [4.447, 0.485, 3.011], [4.964, 7.725, 7.588], [6.548, 6.565, 1.985], [8.67, 0.855, 4.022], [2.7, 1.507, 6.254], [1.944, 4.788, 9.971], [6.265, 0.658, 4.925], [7.877, 9.45, 2.274], [6.148, 4.846, 3.862], [9.727, 4.339, 0.089], [8.339, 6.522, 4.42], [3.258, 6.914, 9.248], [10.488, 2.03, 5.179], [10.501, 5.511, 8.139], [2.895, 9.759, 7.575], [6.667, 3.053, 8.068], [2.512, 5.141, 7.464], [4.477, 4.497, 8.996], [1.381, 9.923, 9.964], [8.524, 9.853, 10.477], [6.656, 1.996, 2.426], [1.311, 7.944, 7.718], [1.135, 9.86, 5.576], [10.193, 8.767, 1.509], [3.896, 5.95, 1.487], [9.769, 0.634, 1.658], [8.193, 1.848, 6.26], [2.115, 1.338, 1.054], [2.234, 7.747, 0.974], [5.511, 7.861, 10.07], [9.786, 9.15, 8.063], [0.638, 5.559, 1.546], [0.624, 1.945, 9.803], [2.086, 6.587, 3.679], [8.539, 3.406, 4.426], [0.105, 3.195, 2.183], [10.512, 7.788, 4.578], [9.217, 7.071, 6.616], [2.998, 1.33, 8.958], [5.945, 5.088, 6.375], [4.698, 8.701, 1.652], [2.986, 9.06, 3.719], [7.181, 2.083, 0.014], [7.457, 0.63, 8.33], [8.306, 8.887, 5.137], [0.95, 4.98, 5.576], [6.651, 6.117, 8.693], [2.822, 7.395, 5.874], [5.903, 8.965, 3.697], [8.83, 4.936, 2.291], [0.245, 0.827, 7.649], [5.036, 0.928, 7.344], [9.127, 2.557, 8.723], [10.458, 7.207, 9.873], [1.842, 1.337, 3.423], [3.901, 4.821, 4.954], [4.259, 2.995, 3.062], [7.205, 8.448, 8.354]], "P": [[9.115, 9.826, 1.341], [9.132, 7.589, 5.192], [10.057, 4.457, 1.579], [6.043, 7.531, 8.653], [6.075, 2.472, 1.084], [5.33, 4.429, 5.165], [0.015, 2.098, 8.399], [8.978, 2.025, 4.96]], "Si": [[7.572, 2.084, 8.979], [0.961, 4.72, 7.129], [3.108, 5.282, 8.999], [3.476, 0.769, 7.46], [1.905, 0.906, 10.028], [4.387, 9.409, 3.13]]}}, "structure_relaxed_by_dft": {"cubic_cell_side_angstrom": 10.547, "positions_angstrom": {"Al": [[2.207, 6.308, 2.023], [1.736, 8.298, 4.71], [7.433, 10.071, 4.192], [10.238, 7.39, 8.062], [3.427, 1.721, 2.227], [0.836, 8.457, 0.21], [5.95, 4.663, 8.101], [0.893, 9.677, 7.381], [5.449, 1.817, 3.803], [6.445, 8.265, 2.11], [2.484, 5.801, 5.195], [8.301, 9.712, 8.739], [5.469, 5.294, 2.064], [0.639, 1.555, 2.176], [6.429, 1.553, 6.512], [3.966, 7.507, 0.39], [1.445, 1.027, 5.129], [8.043, 4.95, 3.821], [0.35, 5.497, 9.948], [3.135, 7.948, 7.569]], "O": [[6.047, 4.005, 1.054], [0.695, 3.188, 7.627], [5.602, 2.914, 5.33], [4.732, 1.837, 0.767], [4.44, 0.474, 3.016], [4.966, 7.731, 7.599], [6.589, 6.602, 1.985], [8.676, 0.856, 4.028], [2.684, 1.501, 6.258], [1.953, 4.795, 9.995], [6.274, 0.653, 4.933], [7.89, 9.478, 2.266], [6.162, 4.855, 3.854], [9.743, 4.354, 0.092], [8.371, 6.502, 4.447], [3.257, 6.923, 9.256], [10.492, 2.019, 5.192], [10.527, 5.526, 8.157], [2.901, 9.773, 7.586], [6.679, 3.062, 8.066], [2.515, 5.126, 7.48], [4.495, 4.511, 9.0], [1.383, 9.944, 9.991], [8.535, 9.887, 10.487], [6.649, 1.984, 2.43], [1.315, 7.967, 7.737], [1.131, 9.864, 5.583], [10.196, 8.788, 1.495], [3.917, 5.971, 1.494], [9.778, 0.64, 1.662], [8.202, 1.853, 6.263], [2.116, 1.353, 1.053], [2.236, 7.749, 0.974], [5.509, 7.857, 10.077], [9.795, 9.166, 8.084], [0.646, 5.56, 1.554], [0.626, 1.951, 9.814], [2.101, 6.583, 3.685], [8.554, 3.405, 4.433], [0.111, 3.198, 2.171], [10.531, 7.786, 4.576], [9.253, 7.096, 6.624], [2.997, 1.337, 8.962], [5.964, 5.086, 6.368], [4.703, 8.715, 1.645], [2.992, 9.05, 3.734], [7.155, 2.099, 0.01], [7.458, 0.633, 8.335], [8.327, 8.879, 5.111], [0.956, 4.978, 5.586], [6.663, 6.132, 8.689], [2.816, 7.388, 5.892], [5.919, 8.986, 3.688], [8.852, 4.933, 2.298], [0.235, 0.827, 7.671], [5.038, 0.95, 7.344], [9.13, 2.542, 8.747], [10.481, 7.219, 9.89], [1.831, 1.317, 3.422], [3.923, 4.828, 4.968], [4.24, 2.97, 3.105], [7.197, 8.471, 8.376]], "P": [[9.124, 9.852, 1.333], [9.155, 7.587, 5.194], [10.077, 4.463, 1.581], [6.047, 7.542, 8.659], [6.066, 2.477, 1.096], [5.348, 4.432, 5.157], [0.004, 2.098, 8.417], [8.986, 2.025, 4.966]], "Si": [[7.566, 2.086, 8.991], [0.96, 4.72, 7.143], [3.115, 5.285, 9.012], [3.476, 0.773, 7.465], [1.909, 0.915, 10.042], [4.389, 9.412, 3.136]]}}, "run_times": ["melt and quench on the learned potential PET-MAD-S 1.6 (with VASP's single points, to correct its pressure), 6 runs (96 to 104 atoms): 4,772 to 5,291 s each on 4 vCPUs (Intel Xeon).", "r²SCAN+rVV10 relaxation in VASP, 6 runs (96 to 104 atoms): 235 to 337 s each on 16 vCPUs (AMD EPYC).", "r²SCAN response to a field in VASP, 4 runs (96 to 104 atoms): 905 to 1,667 s each on 16 vCPUs (AMD EPYC).", "r²SCAN+rVV10 force constants in VASP, 4 runs (96 to 104 atoms): 578 to 780 s each on 16 vCPUs (AMD EPYC).", "r²SCAN+rVV10 elastic constants in VASP, 6 runs (96 to 104 atoms): 615 to 1,275 s each on 16 vCPUs (AMD EPYC, Intel Xeon).", "HSE06 levels in VASP, 4 runs (96 to 104 atoms): 124 to 223 s each on 16 vCPUs (AMD EPYC).", "r²SCAN optical spectrum in VASP, 4 runs (96 to 104 atoms): 326 to 552 s each on 16 vCPUs (AMD EPYC).", "r²SCAN response to a field in VASP (again, by damped steps, as the Born charges had missed their sum rule) (96 atoms): 1,561 s on 16 vCPUs (AMD EPYC)."]}